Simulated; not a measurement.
{"formula": "K2PuSnS4", "space_group": "P2/m", "property": "band gap", "method": {"name": "HSE06, without phonons or spin–orbit coupling", "program": "dft", "known_error": "In our tests HSE06 left no gap in two magnets that are measured to have one of about 1 eV or more."}, "notes": ["The calculation keeps the crystal's symmetry, so it could miss a gap that needs orbitals or charges to order, or atoms to pair.", "The remaining notes are on the crystal's structure and ground state.", "A partly filled 5f shell has several states in r²SCAN, and a calculation can end in one that is up to 0.1 eV per atom above the lowest, with another gap and another ranking of the magnetic orders.", "r²SCAN puts the filled 5f levels of plutonium too high and the empty ones too low, so the real gap may be much wider than r²SCAN's.", "r²SCAN+rVV10 can choose the wrong magnetic order, or give one to a crystal that really has none."], "caution": "Some of these results are doubtful; see the notes after them.", "structure": {"cell": {"a": 7.19, "b": 4.1, "c": 7.513, "beta": 107.93}, "sites": [["K", "1a", 0, 0, 0], ["K", "1e", 0.5, 0.5, 0], ["Pu", "1f", 0, 0.5, 0.5], ["Sn", "1g", 0.5, 0, 0.5], ["S", "2m", 0.2263, 0, 0.703], ["S", "2n", 0.2506, 0.5, 0.2968]], "relaxed_in": "r²SCAN+rVV10", "starting_structure": "a calculated one from the Alexandria database"}, "values": {"band_gap_eV": 0.0}, "ground_state": {"method": "r²SCAN+rVV10", "program": "dft", "energy_above_hull_meV_per_atom": 39, "band_gap_eV": 0.27, "band_gap_with_spin_orbit_eV": 0.18, "magnetic_order": "antiferromagnetic"}, "notes_on_the_results": {"notes": ["HSE06 closes the semilocal gap, though in our runs on magnetic salts it nearly always widened so narrow a gap, so its electrons may have settled in another state.", "The remaining notes are on the crystal's structure and ground state.", "The ground state's moments on plutonium are the spins alone, without the orbital moments that spin–orbit coupling brings. The real moments on plutonium, and their order, may be quite different, or they may vanish.", "A run with spin–orbit coupling can settle in several states, so it was started both afresh and from the saved density of a run without the coupling. The start from the density gives the values with the coupling, since it ended 31 meV per Pu atom below the fresh start, which had a gap of 0.20 eV. These starts can't rule out a still lower state. Each run that read the density was on the DFT code, and its time includes a repeat of the run that saved it."]}, "run_times": {"this_property": ["HSE06 single point with band energies, 4 runs (16 atoms, 16 k-points, bands at 5 k-points, spin-polarised): 5.5 to 14 min each on 16 vCPUs (Intel Xeon), summing to 35 min.", "PBEsol+U single point, 3 runs (16 atoms, 9 k-points, spin-polarised): 9 to 21 s each on 4 vCPUs, summing to 42 s.", "PBEsol+U search for the lowest filling of the orbitals (16 atoms, 9 k-points, spin-polarised, light settings): 97 s on 4 vCPUs (Intel Xeon).", "Together these used 9.5 vCPU-hours."]}}